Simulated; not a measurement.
{"formula": "Ba3Ca2Mg2Au4", "space_group": "P-3m1", "property": "optical response and colour of a metal", "method": {"name": "r²SCAN", "program": "dft", "known_error": "In our tests on 21 metals, its reflectance near 633 nm missed the measured one by 4 percentage points in the median, but by 19 to 28 in copper, TiN and AuAl₂, and in an earlier test by 38 in VN."}, "notes": ["The spectrum is that of independent particles, without local fields or spin–orbit coupling. The free electrons' damping isn't calculated, but taken as 0.1 eV. The transitions between bands are smeared by 0.1 eV, and their lifetimes, which would smooth peaks and dips, are left out.", "A reflectance is a flat surface's at normal incidence, and the colour is that of its mirror reflection in daylight. They and ε are means over polarisations. The film is free-standing and has that mean ε, and the sunlight is AM1.5G. The sphere is far smaller than the wavelength, and a value for a range is a mean over photon energy.", "r²SCAN puts the filled d bands of Au too high, so any transitions from them begin too low, in a true metal by some tenths of an eV.", "The lowest plasmon is taken as the first energy at which ε₁ rises through zero with an ε₂ under 2, or under 5 if that zero is sharp. The strongest peak of energy loss can lie far higher."], "values": {"unscreened_plasma_energy_of_free_electrons_eV": 3.01, "least_unscreened_plasma_energy_over_polarisations_eV": 2.49, "polarisation_of_plasmon_and_onset": "across c", "lowest_plasmon_eV": 3.72, "interband_onset_eV": null, "width_of_clear_window_above_plasmon_eV": 0.28, "reflectance_percent": {"450 nm": 71, "550 nm": 70, "633 nm": 72, "650 nm": 71}, "permittivity_at_633_nm": {"ε1": -13, "ε2": 11}, "interband_ε2": {"0.5 eV": 58, "0.75 eV": 43, "1 eV": 36, "1.25 eV": 28, "1.5 eV": 21, "2 eV": 10, "3 eV": 1.8, "5 eV": 5.7}, "plasmonic_quality_−ε1/ε2_at_633_nm": 1.1, "colour_CIELAB": {"L*": 87, "a*": 1, "b*": 0, "C*": 1}, "sunlight_absorbed_by_an_opaque_piece_percent": 32, "daylight_through_a_10_nm_film_percent": 44, "width_of_hyperbolic_range_eV": 0.0, "absorption_of_a_small_sphere_in_water_um2_per_um3": {"400 to 700 nm": 56, "700 to 1350 nm": 5.3}, "mean_interband_ε2_from_800_to_2500_nm": 36}, "structure": {"cell": {"a": 4.832, "c": 17.573}, "sites": [["Ba", "1a", 0, 0, 0], ["Ba", "2c", 0, 0, 0.2672], ["Ca", "2d", "1/3", "2/3", 0.4377], ["Mg", "2d", "1/3", "2/3", 0.8644], ["Au", "2d", "1/3", "2/3", 0.1337], ["Au", "2d", "1/3", "2/3", 0.618]], "relaxed_in": "r²SCAN", "starting_structure": "a calculated one from the Alexandria database"}, "ground_state": {"method": "r²SCAN", "program": "dft", "energy_above_hull_meV_per_atom": 91, "magnetic_order": "none"}, "notes_on_the_results": {"notes": ["The free electrons' plasma energy is 3.01 eV (3.2 across c and 2.5 along c). The plasmon is given for light polarised across c, where the crystal conducts best. With the transitions between bands, the lowest plasmon lies at 3.72 eV, where that polarisation's ε₁ rises through zero and ε₂, with the free electrons' part, is 0.62. By axis, the lowest plasmons are: 3.72 eV across c and 3.71 eV along c.", "Up to 8 eV, the mean ε₂ of the transitions between bands has a local peak of 5.9 at 4.9 eV. For light polarised across c, the ε₂ of the transitions between bands is already over 1 at 0.3 eV, the lowest energy that is looked at, so no onset is given. But it falls under 1 higher up. Counting only energies below 5 eV, it stays there longest from 3.11 eV, and that stretch ends at 3.99 eV. It stays under 1 from the plasmon up to 3.99 eV, which is a clear window of 0.28 eV.", "At 633 nm, depending on the polarisation, it reflects 73% across c and 70% along c, a contrast of 3 points.", "Between 0.5 and 5 eV, a small sphere of it in water absorbs with its most prominent peak at 3.08 eV, where its cross-section for each volume is 236 μm² per μm³ and ε is −3.3 + 1.1i for the polarisation that absorbs most. The sphere's plasmon needs ε₁ near −3.5 and a small ε₂.", "From 4.95 eV to 5.41 eV, ε₁ is negative for one polarisation and positive for another, and that is the widest of several such stretches. But to count as hyperbolic it has to be larger in size than ε₂ in both, and no such range is 0.05 eV wide. Within that stretch it comes nearest at 5.08 eV, where ε is 1.4 + 5.2i across c and −0.77 + 5.7i along c."]}, "run_times": {"this_property": ["r²SCAN single point with independent-particle optics (11 atoms, 225 k-points, 195 bands, k·p interpolation between the k-points): 1.8 min on 4 vCPUs (AMD EPYC)."]}}